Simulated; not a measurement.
{"formula": "GeSe", "space_group": "Pnma", "property": "a dopant's or impurity's charge states, levels and formation energy", "of": {"defect": "interstitial Li"}, "series": ["Guests between the atoms in GeSe (Pnma)", "Li between the atoms in different crystals"], "results": {"r²SCAN+rVV10": {"method": {"name": "r²SCAN+rVV10 supercell at one k-point, searched from several starting structures in PBEsol, corrected for its size, and set against HSE06's band edges, with the energies of the states that are stable or nearly so from a larger supercell of 96 atoms at four k-points", "program": "VASP 6.6.1 for the supercells and the alignment of the band edges, and our DFT code for the host's permittivities, gap in HSE06 and competing phases, with our own scripts for the search, the relaxations and the size correction", "known_error": "As it's run here, against 10 measured levels of interstitials (all in Si or Ge), this method was 0.08 eV off on average, or 7% of the gap (18% at worst), where guessing mid-gap is 27% off. Any that it didn't find in the gap (2) count as at its edge. That passed our mark. The tests of the method as it's run here weren't blind: the calculation, and our rules for which values count, were refined after results on those cases had been seen, though nothing was fitted to them. Formation energies were checked only for 8 interstitial 3d metals in Si, and were 0.43 eV (16%) from measured ones on average, and mostly too low.", "formation_energies": "They are VASP's, all lowered by 0.01 eV, which is our DFT code's difference from it on single points at a charge of +1, each with its own elements. That is because VASP's PAW files here are lighter."}, "values": {"host_band_gap_in_HSE06_eV": 1.36, "stable_charges": null, "transition_levels": [{"charges": "+1/-1", "above_valence_band_eV": null, "below_conduction_band_eV": null}], "formation_energy_with_fermi_level_at_valence_band_top_eV": {"+1": 0.62, "-1": null}, "formation_energy_with_fermi_level_in_mid_gap_eV": 1.3, "growth_for_these_energies": {"favours_the_defect": "most", "chemical_potentials_from_elements_at_0_K_eV": {"Li": -2.04}, "in_equilibrium_with": ["the phases into which the crystal would decompose, in its place", "solid GeSe₂ from the Materials Project", "solid LiGeSe₂"]}}, "bader_charges": {"method": "Bader's partition of r²SCAN+rVV10's density in our DFT code, on VASP's structures and spins, in units of e. They are usually much smaller than formal charges.", "by_the_cell's_charge": {"+1": {"guest": 0.87, "nearest_neighbours": [{"element": "Ge", "count": 4, "mean_charge": 0.63, "in_the_perfect_crystal": 0.69}, {"element": "Se", "count": 3, "mean_charge": -0.79, "in_the_perfect_crystal": -0.69}]}, "−1": {"guest": 0.87, "nearest_neighbours": [{"element": "Ge", "count": 1, "mean_charge": 0.18, "in_the_perfect_crystal": 0.69}, {"element": "Se", "count": 3, "mean_charge": -0.84, "in_the_perfect_crystal": -0.69}]}}}, "second_code": {"method": "Our DFT code repeated the stable states in r²SCAN+rVV10 as single points on VASP's structures and spins, with its own PAW files and its own energies of the elements. It then searched each for a lower electronic state, with the spin free and the atoms held. The structures, the band edges, any change in a larger supercell and any hydrogen-like estimate are taken from the first calculation, so those aren't checked.", "formation_energy_from_the_elements_in_mid_gap": {"VASP_eV": -0.73, "dft_eV": -0.74, "difference_as_percent": -1.8}, "search_by_charge": {"+1": "It found no state more than 0.05 eV lower.", "−1": "It found no state more than 0.05 eV lower."}}}, "HSE06": {"method": {"name": "HSE06 supercell at one k-point, with the atoms relaxed from where r²SCAN+rVV10 left them after a search in PBEsol, and corrected for its size, with r²SCAN+rVV10's changes of energy in a larger supercell of 96 atoms at four k-points", "program": "Our DFT code, after the semilocal runs in VASP 6.6.1, with our own scripts for the search, the relaxations and the size correction", "known_error": "As it's run here, against 9 measured levels of interstitials (all in Si or Ge), this method was 0.13 eV off on average, or 12% of the gap (28% at worst), where guessing mid-gap is 26% off. Any that it didn't find in the gap (2) count as at its edge. That missed our pass mark, since it lacked over a fifth of the levels. It gave no value for 1 more. The tests of the method as it's run here weren't blind: the calculation, and our rules for which values count, were refined after results on those cases had been seen, though nothing was fitted to them."}, "values": {"host_band_gap_eV": 1.37, "stable_charges": [1], "further_charges_may_be_stable": true, "transition_levels": []}}, "DD-RSH-CAM": {"method": {"name": "DD-RSH-CAM supercell at one k-point, with the atoms relaxed from where r²SCAN+rVV10 left them after a search in PBEsol, and corrected for its size, with r²SCAN+rVV10's changes of energy in a larger supercell of 96 atoms at four k-points", "program": "Our DFT code, after the semilocal runs in VASP 6.6.1, with our own scripts for the search, the relaxations and the size correction", "known_error": "As it's run here, against 9 measured levels of interstitials (all in Si or Ge), this method was 0.23 eV off on average, or 20% of the gap (54% at worst), and mostly too high, where guessing mid-gap is 26% off. Any that it didn't find in the gap (2) count as at its edge. That missed our pass mark, since it lacked over a fifth of the levels. It gave no value for 1 more. The tests of the method as it's run here weren't blind: the calculation, and our rules for which values count, were refined after results on those cases had been seen, though nothing was fitted to them."}, "values": {"host_band_gap_eV": 1.31, "stable_charges": [1], "further_charges_may_be_stable": true, "transition_levels": []}}}, "formation_energy_from_the_elements_in_mid_gap": {"about": "The guest comes from its element at 0 K, and any atom that it replaces returns to its own, so no compound limits their chemical potentials. The Fermi level is in the middle of HSE06's gap, and each method has its own lowest charge there. The elements have r²SCAN's structures and magnetic orders in each method, but for weak moments and moves worth under 0.05 eV, and any change that r²SCAN found in a larger supercell is added in each. Unless it's noted otherwise, the r²SCAN and rev-vdW-DF2 values are VASP's, shifted by our DFT code's difference from it on single points in r²SCAN. The HSE06 value comes from the same code and supercells as its levels, with no dispersion forces. The rev-vdW-DF2 value comes from single points in VASP on r²SCAN's structures and spins, at each charge within 0.5 eV of the lowest in r²SCAN. HSE06's and rev-vdW-DF2's formation energies haven't been checked against measurements.", "r²SCAN+rVV10": {"program": "VASP, shifted towards our DFT code", "charge": 1, "energy_eV": -0.74}, "HSE06": {"program": "our DFT code", "charge": 1, "energy_eV": -0.75, "by_charge_with_fermi_level_at_valence_band_top_eV": {"+1": -1.43}}, "rev-vdW-DF2": {"program": "VASP, shifted towards our DFT code", "charge": 1, "energy_eV": -0.67}, "agreement": {"on_the_sign": "they agree", "spread_eV": 0.08, "spread_as_percent_of_the_mean_size": 11}}, "explaining_quantities": {"about": "These are for the first supercell, and the charges that came out stable, except those whose energy is only an estimate. Each functional relaxes from the last one's structure, and stops once it's predicted to gain under 8 meV more (16 in r²SCAN, after its first step), so distances may be a few hundredths of an Å off its own minimum, or still the last one's. One k-point can split bonds that should be equal, by as much as 6% for a soft centre in a narrow gap, and so a splitting of that size doesn't show a real distortion. A guest's move off its site may be false too. Orbitals are Kohn–Sham ones at the supercell's one k-point, which misses the band edges, and count from that functional's own valence-band top with no correction for the cell's charge, so they aren't transition levels. The nearest atoms needn't all be bonded.", "host_band_edges_on_r²SCAN+rVV10's_structure_with_the_mean_potentials_aligned": {"r²SCAN+rVV10": {"valence_band_top_eV": 0.0, "conduction_band_bottom_eV": 1.02}, "HSE06": {"valence_band_top_eV": -0.15, "conduction_band_bottom_eV": 1.21}}, "host_static_permittivity_in_r²SCAN_principal_values": [16.9, 17.6, 22.3], "r²SCAN+rVV10": {"moments_and_shares": "within VASP's atomic spheres", "by_charge": {"+1": {"is_settled": false, "nearest_atoms_Å": {"Se": [2.5, 2.5], "Ge": [2.51, 2.83, 2.88, 2.94]}, "largest_move_of_a_host_atom_Å": 0.31, "the_cell's_moment_μB": 0, "highest_filled_orbital": {"eV": -0.2, "percent_on_the_guest": 0}, "lowest_empty_orbital": {"eV": 1.34, "percent_on_the_guest": 1}}, "-1": {"is_settled": false, "nearest_atoms_Å": {"Se": [2.52, 2.66], "Ge": [2.56, 2.99]}, "largest_move_of_a_host_atom_Å": 1.43, "the_cell's_moment_μB": 0, "highest_filled_orbital": {"eV": 0.27, "percent_on_the_guest": 1}, "lowest_empty_orbital": {"eV": 1.32, "percent_on_the_guest": 0}}}}, "HSE06": {"moments_and_shares": "Hirshfeld's and Voronoi's, in our DFT code", "by_charge": {"+1": {"nearest_atoms_Å": {"Se": [2.5, 2.51], "Ge": [2.51, 2.84, 2.9, 2.95]}, "largest_move_of_a_host_atom_Å": 0.3, "the_cell's_moment_μB": 0, "highest_filled_orbital": {"eV": -0.22, "percent_on_the_guest": 1}, "lowest_empty_orbital": {"eV": 1.69, "percent_on_the_guest": 2}}, "-1": {"is_settled": false, "nearest_atoms_Å": {"Se": [2.52, 2.63], "Ge": [2.56]}, "largest_move_of_a_host_atom_Å": 1.43, "the_cell's_moment_μB": 0, "highest_filled_orbital": {"eV": 0.29, "percent_on_the_guest": 3}, "lowest_empty_orbital": {"eV": 1.71, "percent_on_the_guest": 1}}}}, "DD-RSH-CAM": {"moments_and_shares": "Hirshfeld's and Voronoi's, in our DFT code", "by_charge": {"+1": {"nearest_atoms_Å": {"Se": [2.5, 2.5], "Ge": [2.52, 2.83, 2.9, 2.95]}, "largest_move_of_a_host_atom_Å": 0.3, "the_cell's_moment_μB": 0, "highest_filled_orbital": {"eV": -0.2, "percent_on_the_guest": 1}, "lowest_empty_orbital": {"eV": 1.63, "percent_on_the_guest": 2}}, "-1": {"is_settled": false, "nearest_atoms_Å": {"Se": [2.52, 2.63], "Ge": [2.57]}, "largest_move_of_a_host_atom_Å": 1.42, "the_cell's_moment_μB": 0, "highest_filled_orbital": {"eV": 0.3, "percent_on_the_guest": 3}, "lowest_empty_orbital": {"eV": 1.66, "percent_on_the_guest": 1}}}}}, "structure": {"host": {"relaxed_in": "r²SCAN+rVV10", "relaxed_by": "our DFT code", "cell": {"a": 10.967, "b": 3.797, "c": 4.549}, "sites": [["Ge", "4c", 0.1245, 0.25, 0.1161], ["Se", "4c", 0.3517, 0.25, 0.9891]], "starting_structure": "a measured one from the Crystallography Open Database"}, "defect_in_r²SCAN+rVV10": {"supercell_vectors_Å": [[0.0, -3.797, -9.098], [0.0, -11.391, 0.0], [-10.967, 0.0, -4.549]], "the_16_nearest_atoms_from_the_guest_by_charge_Å": {"+1, not settled": [["Se", 2.34, -0.11, -0.64], ["Se", -1.38, 1.88, -0.88], ["Se", -1.37, -1.89, -0.9], ["Ge", -1.1, 0.0, 2.26], ["Ge", 1.9, 1.81, 1.04], ["Ge", -1.11, 0.01, -2.66], ["Ge", 1.86, -2.03, 1.03], ["Se", -3.5, -0.03, 1.5], ["Ge", -3.85, 1.86, -0.19], ["Ge", -3.81, -1.94, -0.19], ["Se", 2.11, 3.69, -0.66], ["Ge", 1.71, 1.77, -3.55], ["Se", 2.04, -0.09, 3.87], ["Ge", -0.9, -3.78, 2.07], ["Ge", -0.93, 3.78, 2.07], ["Ge", 1.74, -2.0, -3.54]], "-1, not settled": [["Se", 1.32, -1.79, -0.92], ["Se", -2.31, 0.38, -0.94], ["Ge", 1.04, 1.25, 1.97], ["Se", 1.19, 2.16, -0.98], ["Ge", -1.59, -1.5, 2.04], ["Ge", -1.83, 2.25, 1.98], ["Ge", -1.83, -1.52, -2.61], ["Ge", 1.12, 0.21, -3.57], ["Se", 3.41, 0.35, 1.54], ["Ge", -1.71, 2.28, -2.52], ["Ge", 0.92, -3.66, 0.69], ["Ge", 1.01, 3.62, 1.12], ["Se", -2.09, -3.42, -0.9], ["Se", -2.04, 0.38, 3.69], ["Ge", 3.79, -1.68, -1.23], ["Ge", 3.67, 2.12, -1.25]]}}}, "notes": {"on all the methods": ["Charges from +1 to −1 were calculated, in a supercell of 48 atoms whose images lie 9.9 Å apart. There, at one mean-value k-point, away from Γ, VASP relaxed 92 defect structures with PBEsol, and then, with r²SCAN+rVV10, the best at each charge that the defect held. A relaxation stops, often at its first step in the second functional, once it is predicted to gain under 4 meV more in the first or 8 meV in the second (16 after its first step), and that gain is counted. One that runs out of steps may have up to 50 meV left. The size correction (after Kumagai and Oba) uses a static permittivity of 17 to 22 by axis. Of the structures in PBEsol, 72 began from random places, at charges of +1, 0 and −1, and 33 of these came to no usable end. An earlier best structure at each such charge was also relaxed further in PBEsol, towards a tolerance of 0.2 meV. Where PBEsol left other forms near the best there, the lowest few were relaxed in r²SCAN+rVV10 too. Last, two in PBEsol began from the best structure of a nearby charge. That stage, with its finds carried to nearby charges, lowered the first supercell's own state by 0.06 eV at 0 and 0.49 eV at −1. Since the first supercell's size can decide between close structures, four more of them, at charges of +1 and −1, were relaxed in r²SCAN+rVV10 in a larger one too. No clearly lower state came of that.", "At a charge of −1 at least one starting structure didn't settle, or moved atoms too far out for this cell, and is left out. At a charge of −1 the search's last stage found a form 0.3 eV lower in PBEsol. It isn't counted, since it moved atoms too far out for this cell, may have distorted the crystal as a whole, or didn't settle in r²SCAN+rVV10, so such a state isn't ruled out, and the energy and levels at that charge may be off by as much. At a charge of −1 the defect has more electrons than its kind usually holds. The extra electrons may be trapped on the host's atoms beside it, and no run shows whether they would be lower if trapped far away.", "Only its likeliest places and some random ones were calculated, so a lower one may have been missed.", "A guest that takes a host atom's site, and leaves that atom between the others, can count as this defect too, but the search often misses such forms. The values aren't compared with those of the two as separate defects, which may cost less.", "Only the nearest neighbours are listed, so longer bonds may be left out.", "Every value leaves out spin–orbit coupling, which in r²SCAN+rVV10 narrows the host's gap by 0.02 eV (2%).", "The host was relaxed with its symmetry kept. On a coarser k-mesh that both codes took, VASP's gap with the supercell's PAW files differs from our DFT code's in HSE06 by −0.004 eV (−0.3%), and in DD-RSH-CAM by +0.037 eV (+2.8%).", "DD-RSH-CAM's share of exact exchange comes from the electronic permittivity in r²SCAN, and wasn't made self-consistent. Fitted to the screening in the random-phase approximation on r²SCAN's bands, its inverse range is 1.23 Å⁻¹.", "The search can still miss a lower structure. In 91 settled defects of a random sample, twelve further random starting structures at each charge that they held lowered the least energy at some Fermi level by over 0.1 eV in 11, in r²SCAN's first supercell. The median of those falls was 0.4 eV (17% of the gap), and the largest 1.9 eV. Counting unstable charges too, 27 of 424 states fell by over 0.1 eV. This record's search had one more round than was tested there, and how often that still misses a structure wasn't measured.", "At a charge of 0 and −1, the search's last stage replaced its earlier state, for a gain of under 0.5 eV. That earlier state could still be the lower in a larger supercell or a hybrid.", "To scale any error here, 0.1 eV is 7.4% of this crystal's gap in HSE06. The tests and other runs of ours that the methods' notes cite mostly used earlier builds of the programs."], "on r²SCAN+rVV10": ["Aligned by the mean electrostatic potential, HSE06's valence-band top lies 0.15 eV below r²SCAN+rVV10's, and its conduction-band bottom 0.19 eV above r²SCAN+rVV10's, whose gap is 1.02 eV with the supercell's settings. Unless it is said below, a deep level stays put while those edges move, so its depth changes by that edge's shift.", "With r²SCAN+rVV10, VASP also relaxed the states that are stable or nearly so in a larger supercell, of 96 atoms whose images lie 14.2 Å apart, and corrected them likewise. That changed their energies by 0.00 eV at +1, +0.10 eV at 0 and +0.26 eV at −1. In that cell they and the perfect crystal were last relaxed with four k-points in place of one, which by itself changed their energies by up to 0.02 eV. The results include those changes, while the structures are the first cell's. Any other charge takes the change of the nearest one that was repeated. Counting from the valence-band top, the first cell alone gave (+1/−1) at 1.09 eV. Not all of that is settled. A still larger cell might move (+1/−1) by up to as much again, either way.", "These energies put the crystal 12 meV per atom above its competing phases of other formulas, which is within the functional's error, so it is taken as level with them, which narrows the chemical potentials' range or fixes them. From its element at 0 K, whatever else that would form, it costs 2.04 eV less.", "At a charge of −1 a lower form was found that couldn't be counted, so its energy and levels aren't settled.", "These numbers aren't settled, and are only for information. The charges that came out stable are +1 and −1. With the Fermi level at the valence-band top, the formation energy came out at 3.06 eV at a charge of −1. Counted from the valence-band top, the runs put the level (+1/−1) at 1.22 eV.", "The chemical potentials rest on energies at 0 K in r²SCAN+rVV10, by our DFT code, of the elements, the host and any competing phases, each relaxed within its symmetry and searched for lower magnetic states in small cells. Those phases were picked from lists of known and predicted crystals by earlier calculations and learned potentials' estimates, so one may have been missed. Unmeasured cells that seem to be only the host with a little of the guest weren't counted."], "on HSE06": ["Our DFT code then relaxed the perfect cell and three of the defect's structures in HSE06, on the same lattice but without dispersion forces. The perfect cell's atoms moved by up to 0.02 Å, which gained 0.01 eV, and the defect's structures were given the same moves beforehand. The valence-band top and the gap of 1.37 eV are HSE06's by our DFT code for the crystal's own cell, whose atoms were relaxed likewise, but on a k-mesh and with its symmetry kept. That widened the gap by 0.01 eV.", "The study in r²SCAN has these doubts. At a charge of −1 a lower form was found that couldn't be counted, so its energy and levels aren't settled. The hybrid started only from its structures, so a level beside a charge of −1 isn't settled here either.", "A charge more negative than 0 would be unusual for this defect, and isn't counted.", "At each structure's end our DFT code searched for a lower electronic state, with the net spin free. The atoms were held in that search, so it can miss a state that is lower only once they have moved. For the states that count it found none more than 0.03 eV lower.", "With r²SCAN+rVV10, VASP also relaxed the states that are stable or nearly so in a larger supercell, of 96 atoms whose images lie 14.2 Å apart, and corrected them likewise. That changed their energies by 0.00 eV at +1, +0.10 eV at 0 and +0.26 eV at −1. In that cell they and the perfect crystal were last relaxed with four k-points in place of one, which by itself changed their energies by up to 0.02 eV. HSE06 wasn't run in that cell, and its energies at those charges are given the same changes. A still larger cell might move a level by up to as much again, either way. Any other charge takes the change of the nearest one that was repeated.", "As the Fermi level rises through the gap, the defect's charge seems to go from +1 to −1. (+1/−1) isn't settled, and came out 1.27 eV above the valence-band top and 0.10 eV below the conduction-band bottom. It takes more than one electron at once, but there the charge 0 lies 0.09 eV higher by a hydrogen-like estimate, so near that a negative U isn't shown.", "Counting from the valence-band top, the study from r²SCAN+rVV10's energies, in HSE06's gap of 1.36 eV on r²SCAN's structure, has (+1/−1) at 1.22 eV. Not all of that study's levels are settled.", "The defect's own relaxation in HSE06 gained 0.02 eV at +1, 0.04 eV at 0 and 0.04 eV at −1."], "on DD-RSH-CAM": ["Our DFT code then relaxed the perfect cell and three of the defect's structures in DD-RSH-CAM, on the same lattice but without dispersion forces. The perfect cell's atoms moved by up to 0.02 Å, which gained 0.01 eV, and the defect's structures were given the same moves beforehand. The valence-band top and the gap of 1.31 eV are DD-RSH-CAM's by our DFT code for the crystal's own cell, whose atoms were relaxed likewise, but on a k-mesh and with its symmetry kept. That hardly changed the gap. DD-RSH-CAM's share of exact exchange falls from 100% at short range to 8% at long range, which is the inverse of the crystal's electronic permittivity, and is half way between at 0.4 Å.", "The study in r²SCAN has these doubts. At a charge of −1 a lower form was found that couldn't be counted, so its energy and levels aren't settled. The hybrid started only from its structures, so a level beside a charge of −1 isn't settled here either.", "A charge more negative than 0 would be unusual for this defect, and isn't counted.", "At each structure's end our DFT code searched for a lower electronic state, with the net spin free. The atoms were held in that search, so it can miss a state that is lower only once they have moved. For the states that count it found none more than 0.03 eV lower.", "With r²SCAN+rVV10, VASP also relaxed the states that are stable or nearly so in a larger supercell, of 96 atoms whose images lie 14.2 Å apart, and corrected them likewise. That changed their energies by 0.00 eV at +1, +0.10 eV at 0 and +0.26 eV at −1. In that cell they and the perfect crystal were last relaxed with four k-points in place of one, which by itself changed their energies by up to 0.02 eV. DD-RSH-CAM wasn't run in that cell, and its energies at those charges are given the same changes. A still larger cell might move a level by up to as much again, either way. Any other charge takes the change of the nearest one that was repeated.", "As the Fermi level rises through the gap, the defect's charge seems to go from +1 to −1. (+1/−1) isn't settled, and came out 1.24 eV above the valence-band top and 0.07 eV below the conduction-band bottom. It takes more than one electron at once, but there the charge 0 lies 0.06 eV higher by a hydrogen-like estimate, so near that a negative U isn't shown.", "Counting from the valence-band top, the study from r²SCAN+rVV10's energies, in HSE06's gap of 1.4 eV, has (+1/−1) at 1.22 eV. That puts (+1/−1) 0.14 eV below HSE06's conduction-band bottom. Not all of that study's levels are settled.", "The defect's own relaxation in DD-RSH-CAM gained 0.02 eV at +1, 0.03 eV at 0 and 0.04 eV at −1."]}, "run_times": ["HSE06 single point, with a search for lower states, in our DFT code (48 atoms): 161 s on 8 vCPUs (AMD EPYC).", "HSE06 relaxation, with a search for lower states, in our DFT code, 4 runs (48 to 49 atoms): 147 to 1,060 s each on 8 vCPUs (Intel Xeon).", "HSE06 band edges of the host in our DFT code (8 atoms): 8 s on 16 vCPUs (AMD EPYC).", "HSE06 relaxation of the host's own cell in our DFT code (8 atoms): 38 s on 8 vCPUs (Intel Xeon).", "HSE06 band edges of the host in our DFT code (8 atoms): 20 s on 8 vCPUs (AMD EPYC).", "DD-RSH-CAM single point, with a search for lower states, in our DFT code (48 atoms): 180 s on 8 vCPUs (AMD EPYC).", "DD-RSH-CAM relaxation, with a search for lower states, in our DFT code, 4 runs (48 to 49 atoms): 302 to 885 s each on 8 vCPUs (Intel Xeon).", "DD-RSH-CAM band edges of the host in our DFT code (8 atoms): 10 s on 16 vCPUs (AMD EPYC).", "DD-RSH-CAM relaxation of the host's own cell in our DFT code (8 atoms): 96 s on 8 vCPUs (Intel Xeon).", "DD-RSH-CAM band edges of the host in our DFT code (8 atoms): 53 s on 8 vCPUs (Intel Xeon).", "HSE06 single point of a reference in our DFT code (1 atoms): 7 s on 8 vCPUs (AMD EPYC).", "r²SCAN+rVV10 single point, with a search for lower states, in our DFT code, 3 runs (48 to 49 atoms): 39 to 136 s each on 8 vCPUs (AMD EPYC, Intel Xeon).", "r²SCAN+rVV10 single point of a reference in our DFT code (1 atoms): 7 s on 8 vCPUs (Intel Xeon)."]}